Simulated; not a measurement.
{"formula": "Na8As2S", "space_group": "C2/m", "property": "relaxed structure and formation energy", "method": {"name": "r²SCAN", "program": "dft", "known_error": "On compounds other than oxides and halides in our tests, it missed measured formation enthalpies by 0.06 eV per atom and volumes by 1.6% on average. Its competing phases and elements may have used any of our builds. Put on one zero, their energies agreed within 0.13 meV per atom in nine of ten, but about one magnetic run in fifty ended in another state."}, "notes": ["A learned potential took the relaxation's first steps, and DFT finished it. No distortion of lower symmetry was looked for, except any that an order of spins or orbitals brings, so the crystal may be unstable against one.", "The hull is built from a list of measured and predicted phases of these elements, in the same method. Most of those were relaxed by a learned potential and then loosely by DFT, which in a few left the potential's cell as it was.", "A label such as Na1 counts that element's sites, in the structure's order.", "Our list of phases has no other structure of this formula, so none was compared."], "values": {"formation_energy_eV_per_atom": -0.713, "energy_above_hull_meV_per_atom": 36, "cohesive_energy_eV_per_atom": 2.29, "band_gap_eV": 0.71, "gap_is_direct": false, "least_direct_gap_eV": 0.76, "density_g_per_cm3": 2.33, "volume_Å3_per_atom": 23.73, "magnetic_order": "none", "dimensions_of_bonding": 3, "is_polar": false, "nearest_neighbours_Å": {"Na–S": 2.73, "Na–As": 2.93}, "neighbours": {"Na1": "1 S at 2.73 Å and 2 As at 2.93 Å [NaSAs₂ trigonal plane]", "Na2": "1 S at 2.93 Å and 3 As (1 at 3.07 and 2 at 3.08 Å) [NaSAs₃ tetrahedron, angles 105 to 123°]", "Na3": "3 As (1 at 2.94 and 2 at 3.13 Å) and 2 Na at 2.97 and 3.13 Å [NaAs₃, with angles of 103 and 110°]", "Na4": "2 As at 2.93 and 3.39 Å, 2 S at 2.95 Å and 5 Na (2 at 3.10, 1 at 3.28 and 2 at 3.39 Å) [NaAs₂S₂ tetrahedron, uneven bonds, angles 103 to 113°]", "As": "10 Na at 2.93 to 3.39 Å", "S": "8 Na (2 at 2.73, 2 at 2.93 and 4 at 2.95 Å) [SNa₈ cube]"}, "lowest_mixture_of_other_formulas": [{"formula": "Na3As", "space_group": "P6_3/mmc", "share_of_atoms": 0.727, "formation_energy_eV_per_atom": -0.551, "structure_is_from": "the Materials Project"}, {"formula": "Na2S", "space_group": "Fm-3m", "share_of_atoms": 0.273, "formation_energy_eV_per_atom": -1.274, "structure_is_from": "the Materials Project"}], "energy_above_that_mixture_meV_per_atom": 36}, "structure": {"cell": {"a": 17.136, "b": 4.896, "c": 6.736, "beta": 112.5}, "sites": [["Na", "4i", 0.0998, 0, 0.4275], ["Na", "4i", 0.1621, 0, 0.9468], ["Na", "4i", 0.2832, 0, 0.6976], ["Na", "4i", 0.4857, 0, 0.2274], ["As", "4i", 0.3338, 0, 0.3268], ["S", "2a", 0, 0, 0]], "relaxed_in": "r²SCAN", "before_relaxation": {"source": "a calculated one from the Alexandria database", "space_group": "C2/m", "cell": {"a": 17.334, "b": 4.93, "c": 6.802, "beta": 112.3}, "sites": [["Na", "4i", 0.0992, 0, 0.4264], ["Na", "4i", 0.162, 0, 0.9481], ["Na", "4i", 0.2834, 0, 0.696], ["Na", "4i", 0.4844, 0, 0.2248], ["As", "4i", 0.3333, 0, 0.3256], ["S", "2a", 0, 0, 0]]}}, "notes_on_the_results": {"notes": ["Through its 2 to 3 As and 0 to 2 S, each Na shares edges with 4 to 6 Na, and corners with 17 to 22 Na (Na–As/S–Na 64 to 180°).", "The formation energy is relative to bcc Na, black As (not its usual form) and orthorhombic S₈.", "The relaxed crystal is itself among the listed phases, one from Alexandria.", "No moments survive from a start with parallel spins.", "The band gap is indirect, from the zone-boundary point k = (1, 0, 0) to Γ. The least direct gap lies at Γ. Here k is in the reciprocal axes of the conventional cell.", "At its size, the gap in r²SCAN is typically 20 to 40% too narrow, by our tests, and can be under half the real one."]}, "run_times": {"relaxation_and_ground_state": ["The learned potential PET-MAD, first guess at the structure, which DFT may not use (11 atoms): 11 s on 4 vCPUs (AMD EPYC).", "r²SCAN single point, 2 runs (11 atoms): 16 s (48 k-points, spin-polarised) and 19 s (160 k-points) on 4 vCPUs (Intel Xeon).", "r²SCAN relaxation (11 atoms, 72 k-points, 4 steps): 12 s on 16 vCPUs (Intel Xeon).", "r²SCAN single point with band energies (11 atoms, 96 k-points, bands at 157 k-points): 12 s on 16 vCPUs (Intel Xeon).", "r²SCAN single point with band energies (11 atoms, 96 k-points, bands at 10 k-points): 12 s on 4 vCPUs (Intel Xeon).", "Together these used 10 vCPU-minutes."]}}